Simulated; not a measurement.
{"formula": "Cs2LiPuI5", "space_group": "Cmc2_1", "property": "relaxed structure and formation energy", "method": {"name": "r²SCAN+U (U = 1 eV on Pu)", "program": "dft", "known_error": "On 18 oxides and halides of Np and Pu in our tests, each left out of the fit of its elements' energies, it missed measured formation enthalpies by 0.04 eV per atom on average, but, partly against estimated enthalpies, it put some halides 0.05 to 0.27 too low."}, "notes": ["A learned potential took the relaxation's first steps, and DFT finished it. No distortion of lower symmetry was looked for, except any that an order of spins or orbitals brings, so the crystal may be unstable against one.", "The values with spin–orbit coupling rest on a further run, with no atom moved and the spins started along c. All the others leave it out.", "The hull is built from a list of measured and predicted phases of these elements, in the same method. Most of those were relaxed by a learned potential and then loosely by DFT, which in a few left the potential's cell as it was.", "The energies of the metals with a U, and of O₂, F₂ and Cl₂, each have a shift that is fitted to measured formation enthalpies.", "The density takes Pu's mass number as 244.", "A label such as Cs1 counts that element's sites, in the structure's order.", "The formation energy is relative to bcc Cs, bcc Li, Pu's fitted energy and solid I₂.", "Our list of phases has no other structure of this formula, so none was compared.", "In our tests, r²SCAN+U put plutonium's dihalides, Pu₂Cl₅ and Pu₂Br₅ 40 to 110 meV per atom below mixtures of the metal and the trihalide. That is doubtful, since a study of the phase diagram of Pu and PuCl₃ found no lower chloride (Los Alamos report LADC-5728).", "The moments on plutonium are the spins alone, without the orbital moment, which opposes the spin and is usually as large or larger. The real moments on plutonium, and their order, may be quite different, or they may vanish. With five 5f electrons plutonium's real moment is about 1 μB at most, and with six it is zero, so a larger spin here doesn't mean a larger real moment.", "Plutonium has no stable isotope, so this crystal is radioactive.", "Its two gaps alone don't show whether spin–orbit coupling has inverted the bands.", "The formation energy isn't corrected for spin–orbit coupling.", "In our tests on NpO₂ and PuO₂, the gap in r²SCAN+U was 0.9 to 1.4 eV too narrow (against the measured gaps in McCleskey et al., J. Appl. Phys. 113, 013515, 2013).", "With spin–orbit coupling a gap in r²SCAN+U is usually too narrow, unless the bands are inverted, so it needn't be nearer the real one than the gap without.", "r²SCAN+U can choose the wrong magnetic order, or give one to a crystal that really has none."], "caution": "Some of these results are doubtful; see the notes after them.", "structure": {"cell": {"a": 4.892, "b": 22.168, "c": 15.483}, "sites": [["Cs", "4a", 0, 0.1096, 0], ["Cs", "4a", 0, 0.1266, 0.3723], ["Li", "4a", 0, 0.4382, 0.246], ["Pu", "4a", 0, 0.2047, 0.6689], ["I", "4a", 0, 0.0577, 0.6535], ["I", "4a", 0, 0.2871, 0.0284], ["I", "4a", 0, 0.3116, 0.3106], ["I", "4a", 0, 0.3488, 0.6834], ["I", "4a", 0, 0.4987, 0.3968]], "relaxed_in": "r²SCAN+U (U = 1 eV on Pu)", "before_relaxation": {"source": "a calculated one from the Alexandria database", "space_group": "Cmc2_1", "cell": {"a": 4.834, "b": 22.823, "c": 15.542}, "sites": [["Cs", "4a", 0, 0.1115, 0], ["Cs", "4a", 0, 0.1214, 0.3774], ["Li", "4a", 0, 0.4288, 0.2419], ["Pu", "4a", 0, 0.208, 0.6678], ["I", "4a", 0, 0.0668, 0.6473], ["I", "4a", 0, 0.2848, 0.029], ["I", "4a", 0, 0.3083, 0.3069], ["I", "4a", 0, 0.3469, 0.6861], ["I", "4a", 0, 0.4927, 0.3889]]}}, "values": {"formation_energy_eV_per_atom": -1.602, "energy_above_hull_meV_per_atom": 0, "band_gap_eV": 0.53, "gap_is_direct": true, "least_direct_gap_eV": 0.53, "density_g_per_cm3": 4.55, "volume_Å3_per_atom": 46.64, "magnetic_order": "ferromagnetic", "kind_of_order_is_decided_in_this_method": false, "net_moment_μB_per_formula_unit": 6.0, "band_gap_with_spin_orbit_eV": 0.24, "dimensions_of_bonding": 3, "is_polar": true, "nearest_neighbours_Å": {"Li–I": 2.69, "Pu–I": 3.2, "Cs–I": 3.76}, "neighbours": {"Cs1 and Cs2": "8 I at 3.76 to 4.61 Å [more I from 5.31 Å]", "Li": "4 I (1 at 2.69, 2 at 2.84 and 1 at 2.98 Å) [LiI₄, with angles of 100, 102, 115 and 119°]", "Pu": "6 I at 3.20 to 3.31 Å [PuI₆ octahedron, angles 84 to 97°]", "I1": "2 Li at 2.84 Å (119° apart), 1 Pu at 3.27 Å and 2 Cs at 4.41 and 4.61 Å", "I2": "2 Pu at 3.28 Å (97° apart) and 3 Cs (2 at 3.93 and 1 at 3.96 Å)", "I3": "1 Li at 2.98 Å, 2 Pu at 3.31 Å and 3 Cs (2 at 4.20 and 1 at 4.21 Å)", "I4": "1 Pu at 3.20 Å and 4 Cs (2 at 3.85 and 2 at 3.86 Å)", "I5": "1 Li at 2.69 Å and 4 Cs (2 at 3.76 and 2 at 3.78 Å)"}, "lowest_mixture_of_other_formulas": [{"formula": "Cs2LiI3", "space_group": "Pnma", "share_of_atoms": 0.667, "formation_energy_eV_per_atom": -1.661, "structure_is_from": "Alexandria"}, {"formula": "PuI2", "space_group": "P6_3mc", "share_of_atoms": 0.333, "formation_energy_eV_per_atom": -1.474, "structure_is_by_analogy": true}], "energy_above_that_mixture_meV_per_atom": -4}, "notes_on_the_results": {"notes": ["Through its 4 I, Li shares edges with 2 Pu, and corners with 2 Li (Li–I–Li 119°). Through its 6 I, Pu shares edges with 2 Li and 2 Pu. That count leaves out Cs.", "The magnetic order is undecided, since the lowest states are too close to rank with confidence.", "The gap depends on the order: in r²SCAN+U and on the same k-points, another state, with opposed spins and no net moment, has a gap that is 0.11 eV wider.", "Occupations of the f shells' natural orbitals, out of 1 for each spin, with U = 1 eV on Pu: Pu, majority 1.00 × 3, 0.99 × 2, 0.97, 0.02 and minority 0.01 × 4, 0.00 × 3. These 5f orbitals are found without spin–orbit coupling, which would mix them, so the real states are combinations of them.", "The electrons with a U may settle in several states, and this is the lowest that a search found in this cell.", "The band gap is direct, at the zone-boundary point k = (0, 1, 0). Both edges of the gap belong to the majority spin. The valence bands are as high at Γ, to within 0.01 eV. Here k is in the reciprocal axes of the conventional cell."]}, "run_times": {"relaxation_and_ground_state": ["The learned potential PET-OMat, first guess at the structure, which DFT may not use (18 atoms): 7 s on 4 vCPUs (AMD EPYC).", "r²SCAN+U single point, with its SCF unconverged (18 atoms, 10 k-points, spin-polarised): 17 min on 4 vCPUs (Intel Xeon).", "r²SCAN+U single point, 9 runs (spin-polarised): from 36 s (18 atoms, 20 k-points, light settings) to 19 min (18 atoms, 80 k-points) on 16 vCPUs (Intel Xeon), summing to 43 min.", "r²SCAN+U single point, 6 runs (18 atoms, spin-polarised): from 2.5 min (10 k-points, light settings) to 4.3 min (24 k-points, light settings) on 4 vCPUs (Intel Xeon), summing to 20 min.", "r²SCAN+U single point (72 atoms, 24 k-points, spin-polarised, light settings): 22 min on 32 vCPUs (Intel Xeon).", "r²SCAN+U search for the lowest filling of the orbitals, 2 runs (18 atoms, 5 k-points, spin-polarised, light settings): 7.5 to 12 min each on 4 vCPUs (Intel Xeon).", "r²SCAN+U relaxation, 3 runs (18 atoms, spin-polarised): from 13 min (81 k-points, 2 steps) to 25 min (24 k-points, 16 steps) on 16 vCPUs, summing to 58 min.", "r²SCAN+U single point with band energies, 3 runs (18 atoms, spin-polarised): from 3.0 min (20 k-points, bands at 8 k-points) to 7.6 min (81 k-points, bands at 49 k-points) on 16 vCPUs (Intel Xeon), summing to 16 min.", "r²SCAN+U+SOC single point with band energies (18 atoms, 20 k-points, bands at 8 k-points): 40 min on 16 vCPUs (Intel Xeon).", "r²SCAN+U+SOC single point with band energies (18 atoms, 20 k-points, with a search for the band edges over many further k-points): 36 min on 32 vCPUs (Intel Xeon).", "Together these used 76 vCPU-hours."]}}